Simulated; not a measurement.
{"formula": "HfV2Ru5B2", "space_group": "P4/mbm", "property": "electric field gradients and quadrupole couplings", "method": {"name": "r²SCAN", "program": "dft", "known_error": "In our tests on 74 crystals, none a known magnet or with a U, 83 quadrupole couplings lay typically 10% from the measured ones, but small ones can be far off, and in four salts with nearly degenerate d orbitals Fe's Mössbauer splittings were mostly 1.6 to 3 times too large."}, "notes": ["The gradients are for atoms at rest. Vzz is the tensor's principal value of largest size. A coupling is the size of eQVzz/h, for the isotope's tabulated quadrupole moment Q (Stone, IAEA, INDC(NDS)-0833, 2021). A site's number counts its element's sites in the structure's order.", "Spin–orbit coupling is left out, which can move the gradients at and beside Hf. In our tests it moved some heavy elements' by next to nothing, and Bi's in Bi₂Se₃ by over half.", "The remaining notes are on the crystal's structure and ground state.", "r²SCAN can give a metal moments that are too large, or that the real one lacks, and can choose the wrong order."], "caution": "Some of these results are doubtful; see the notes after them.", "values": {"sites": {"Hf": {"Vzz_1e21_V_per_m2": -2.86, "asymmetry": 0.1, "isotope": "177Hf", "quadrupole_coupling_size_MHz": 233, "highest_NQR_line_MHz": 49.8}, "V": {"Vzz_1e21_V_per_m2": 1.43, "asymmetry": 0.84, "isotope": "51V", "quadrupole_coupling_size_MHz": 1.79, "highest_NQR_line_MHz": 0.355}, "Ru1": {"Vzz_1e21_V_per_m2": -6.44, "asymmetry": 0.45, "isotope": "101Ru", "quadrupole_coupling_size_MHz": 71.7, "highest_NQR_line_MHz": 20.7}, "Ru2": {"Vzz_1e21_V_per_m2": -0.87, "asymmetry": 0.33, "isotope": "101Ru", "quadrupole_coupling_size_MHz": 9.66, "highest_NQR_line_MHz": 2.84}, "B": {"Vzz_1e21_V_per_m2": 0.16, "asymmetry": 0.38, "Vzz_axis": "at right angles to c", "isotope": "11B", "quadrupole_coupling_size_MHz": 0.158, "highest_NQR_line_MHz": 0.081}}}, "structure": {"cell": {"a": 9.29, "c": 2.985}, "sites": [["Hf", "2a", 0, 0, 0], ["V", "4g", 0.1773, 0.6773, 0], ["Ru", "2c", 0, 0.5, 0.5], ["Ru", "8j", 0.0757, 0.2195, 0.5], ["B", "4g", 0.3784, 0.8784, 0]], "relaxed_in": "r²SCAN", "starting_structure": "a guess, made by putting other elements into a known structure and scaling its cell"}, "ground_state": {"method": "r²SCAN", "program": "dft", "energy_above_hull_meV_per_atom": 205, "magnetic_order": "antiferromagnetic", "kind_of_order_is_decided_in_this_method": false}, "notes_on_the_results": {"notes": ["By Löwdin's projections, B's p orbital along the axis of Vzz holds 0.89 electrons, and the two across it 0.87 each on average. These counts move charge from anions to cations, so they compare only between sites with like neighbours, and to about 0.03 electron. In our tests an imbalance of under 0.2 electron followed the gradient poorly.", "At Hf, V, Ru1 and Ru2, a coarser mesh of k-points may change the gradient by up to a quarter, or by 0.04 × 10²¹ V/m² where it is small.", "The gradients are those of the magnetic state, whose order, uneven filling of the orbitals or slight distortion can give a site a gradient or an asymmetry that the structure's symmetry forbids. Where it makes a site's atoms differ, the largest is given. Vzz runs from −0.87 to −0.82 at Ru2. An NQR line leaves out the hyperfine field of that order, which would split it.", "Where the asymmetry is near 1, Vzz's sign and axis say little.", "The remaining notes are on the crystal's structure and ground state.", "The magnetic order is undecided, since the lowest states are too close to rank with confidence."]}, "run_times": {"this_property": ["r²SCAN single point with electric field gradients, 2 runs (20 atoms, spin-polarised): 2.8 min (352 k-points) and 4.8 min (700 k-points) on 16 vCPUs (Intel Xeon).", "r²SCAN single point (20 atoms, 352 k-points, spin-polarised): 3.5 min on 16 vCPUs (Intel Xeon).", "Together these used 2.9 vCPU-hours."]}}